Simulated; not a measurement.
{"formula": "Rb2TlInO4", "space_group": "P2/m", "property": "relaxed structure and formation energy", "method": {"name": "r²SCAN", "program": "our DFT code", "known_error": "On oxides and halides in our tests, it missed measured formation enthalpies by 0.07 eV per atom and volumes by 1% on average. Its competing phases and elements may have used any of our builds. Put on one zero, their energies agreed within 0.13 meV per atom in nine of ten, but about one magnetic run in fifty ended in another state."}, "notes": ["A learned potential took the relaxation's first steps, and DFT finished it. No distortion of lower symmetry was looked for, except any that an order of spins or orbitals brings, so the crystal may be unstable against one.", "The values with spin–orbit coupling rest on a further run, with no atom moved. All the others leave it out. In our tests on six compounds, our DFT code and VASP differed by 0.01 eV per atom on average in the coupling's effect on the formation energy.", "The hull is built from a list of measured and predicted phases of these elements, in the same method. Most of those were relaxed by a learned potential and then loosely by DFT, which in a few left the potential's cell as it was.", "Without spin–orbit coupling, which lowers free atoms of Tl, Pb, Bi and Po, the cohesive energy is too high.", "A label such as Rb1 counts that element's sites, in the structure's order.", "The formation energy is relative to bcc Rb, hcp Tl, tetragonal In and O₂ molecules.", "Our list of phases has no other structure of this formula, so none was compared.", "The gap of an oxide of Zn, Cd, In or tetravalent Sn in r²SCAN is often half the real one."], "structure": {"cell": {"a": 5.921, "b": 3.409, "c": 6.698, "beta": 107.09}, "sites": [["Rb", "1a", 0, 0, 0], ["Rb", "1e", 0.5, 0.5, 0], ["Tl", "1f", 0, 0.5, 0.5], ["In", "1g", 0.5, 0, 0.5], ["O", "2m", 0.2382, 0, 0.6806], ["O", "2n", 0.2844, 0.5, 0.3218]], "relaxed_in": "r²SCAN", "before_relaxation": {"source": "a calculated one from the Alexandria database", "space_group": "P2/m", "cell": {"a": 6.014, "b": 3.47, "c": 6.762, "beta": 107.07}, "sites": [["Rb", "1a", 0, 0, 0], ["Rb", "1e", 0.5, 0.5, 0], ["Tl", "1f", 0, 0.5, 0.5], ["In", "1g", 0.5, 0, 0.5], ["O", "2m", 0.2386, 0, 0.6818], ["O", "2n", 0.2836, 0.5, 0.3208]]}}, "values": {"formation_energy_eV_per_atom": -1.424, "energy_above_hull_meV_per_atom": 5, "cohesive_energy_eV_per_atom": 3.59, "band_gap_eV": 1.68, "gap_is_direct": false, "least_direct_gap_eV": 1.89, "density_g_per_cm3": 7.12, "volume_Å3_per_atom": 16.15, "magnetic_order": "none", "formation_energy_with_spin_orbit_eV_per_atom": -1.411, "band_gap_with_spin_orbit_eV": 1.67, "least_direct_gap_with_spin_orbit_eV": 1.85, "dimensions_of_bonding": 3, "is_polar": false, "nearest_neighbours_Å": {"In–O": 2.23, "Tl–O": 2.31, "Rb–O": 2.81}, "neighbours": {"Rb1": "6 O (4 at 2.87 and 2 at 2.89 Å)", "Rb2": "6 O (2 at 2.81 and 4 at 2.82 Å)", "Tl": "6 O (4 at 2.31 and 2 at 2.33 Å) [TlO₆ octahedron, angles 81 to 99°]", "In": "6 O (2 at 2.23 and 4 at 2.25 Å) [InO₆ octahedron, angles 82 to 98°]", "O1": "1 In at 2.23 Å, 2 Tl at 2.31 Å and 3 Rb (2 at 2.82 and 1 at 2.89 Å)", "O2": "2 In at 2.25 Å, 1 Tl at 2.33 Å and 3 Rb (1 at 2.81 and 2 at 2.87 Å)"}, "shortest_distances_of_other_pairs_Å": {"Rb–Rb": 3.41, "Tl–Tl": 3.41, "In–In": 3.41, "Tl–In": 3.42, "Rb–Tl": 3.76, "Rb–In": 3.76}, "lowest_mixture_of_other_formulas": [{"formula": "RbInO2", "space_group": "R-3m", "share_of_atoms": 0.5, "formation_energy_eV_per_atom": -1.737, "structure_is_by_analogy": true}, {"formula": "RbTlO2", "space_group": "R-3m", "share_of_atoms": 0.5, "formation_energy_eV_per_atom": -1.12, "structure_is_from": "the Materials Project"}], "energy_above_that_mixture_meV_per_atom": 5}, "notes_on_the_results": {"notes": ["Through its 6 O, Tl shares edges with 2 Tl and 4 In. Through its 6 O, In shares edges with 4 Tl and 2 In. That count leaves out Rb.", "No moments survive from a start with parallel spins.", "The band gap is indirect, from the zone-boundary point k = (0.5, 0.5, 0) to Γ. The least direct gap lies at Γ. Here k is in the reciprocal axes of the conventional cell."]}, "run_times": {"relaxation_and_ground_state": ["The learned potential PET-MAD, first guess at the structure, which DFT may not use (8 atoms): 11 s on 4 vCPUs (Intel Xeon).", "Our DFT code, r²SCAN single point, 3 runs (8 atoms): from 9 s (50 k-points) to 23 s (288 k-points) on 4 vCPUs (Intel Xeon), summing to 48 s.", "Our DFT code, r²SCAN relaxation (8 atoms, 72 k-points, 4 steps): 15 s on 4 vCPUs (Intel Xeon).", "Our DFT code, r²SCAN single point with band energies, 2 runs (8 atoms, 72 k-points): 11 s (bands at 10 k-points) and 17 s (bands at 119 k-points) on 4 vCPUs (Intel Xeon).", "Our DFT code, r²SCAN+SOC single point with band energies (8 atoms, 50 k-points, bands at 13 k-points): 21 s on 4 vCPUs (Intel Xeon).", "Together these used 8.2 vCPU-minutes."]}}